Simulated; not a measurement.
{"formula": "RbSb2(PO4)(SO4)2", "space_group": "P-1", "property": "orbital make-up of the electronic states", "method": {"name": "r²SCAN, with Löwdin's projections of the states", "program": "our DFT code", "known_error": "In our tests on 61 crystals, our DFT code and VASP agreed within 0.05 eV on a centre and 1 point on a share nine times in ten, but another choice of orbitals often changes a share by 10 to 60% of itself, and typically moves a centre by 0.1 eV, or by 0.3 for an early metal's d and 0.7 for a metal's p."}, "notes": ["Our DFT code projects the states on free atoms' orbitals, made orthogonal by Löwdin's method, and our own script averages over energy, so counts and shares are approximate.", "A shell's centre is the mean energy of the middle 80% of its filled states, over all its element's atoms, and its marks are the means around their 10% and 90% points. Its count includes its share of the bonds, so a formally empty shell has one too.", "What a shell has below the lowest energy that is counted, as in the 2s bands of N, O and F, is left out, so its count can be short.", "Energies are from the valence-band top, and states are counted down to −12 eV, or −17 for Rb 4p and Sb 5s. A shell may have gaps between its marks, so its centre is a mean and needn't be a level. Weight in a distant band can pull a mark far out, and the centre too.", "The shares of the highest filled and the lowest empty state are means over any states that are degenerate with them. Those within 0.3 eV can differ, since a flatter band nearby can outweigh that state.", "The rest of the states lies in shells that aren't named, such as most elements' outer s, or in no orbital, as between the atoms. Most metals' empty p shells aren't projected on, so their neighbours' counts and shares take in part of that weight.", "These states are calculated without spin–orbit coupling, which would split Rb 4p and Sb 5p.", "The remaining notes are on the crystal's structure and ground state.", "The gap in r²SCAN is typically 20 to 30% too narrow, by our tests."], "structure": {"cell": {"a": 5.193, "b": 7.995, "c": 12.93, "alpha": 82.2, "beta": 87.72, "gamma": 86.86}, "sites": [["Rb", "2i", 0.2247, 0.3336, 0.1461], ["Sb", "2i", 0.2798, 0.2352, 0.4627], ["Sb", "2i", 0.3072, 0.1939, 0.8244], ["P", "2i", 0.2338, 0.5332, 0.6397], ["S", "2i", 0.2086, 0.8882, 0.3444], ["S", "2i", 0.2409, 0.7887, 0.0292], ["O", "2i", 0.0035, 0.6983, 0.0701], ["O", "2i", 0.0126, 0.3503, 0.3633], ["O", "2i", 0.0652, 0.1066, 0.6824], ["O", "2i", 0.2123, 0.4244, 0.7474], ["O", "2i", 0.2298, 0.83, 0.4573], ["O", "2i", 0.2439, 0.954, 0.0646], ["O", "2i", 0.2493, 0.435, 0.5469], ["O", "2i", 0.266, 0.788, 0.9172], ["O", "2i", 0.3191, 0.0556, 0.317], ["O", "2i", 0.3577, 0.7637, 0.2849], ["O", "2i", 0.4685, 0.6783, 0.0795], ["O", "2i", 0.4745, 0.637, 0.6409]], "relaxed_in": "r²SCAN", "starting_structure": "a calculated one from the Materials Project"}, "values": {"filled_shells": {"Rb 4p": {"electrons_per_atom": 6.0, "centre_eV": -8.33, "lower_mark_eV": -8.5, "upper_mark_eV": -7.9}, "Sb 5s": {"electrons_per_atom": 1.7, "centre_eV": -5.62, "lower_mark_eV": -10.7, "upper_mark_eV": -0.3}, "Sb 5p": {"electrons_per_atom": 1.4, "centre_eV": -4.61, "lower_mark_eV": -8.5, "upper_mark_eV": -0.7}, "P 3p": {"electrons_per_atom": 1.1, "centre_eV": -5.91, "lower_mark_eV": -8.8, "upper_mark_eV": -3.2}, "S 3p": {"electrons_per_atom": 1.2, "centre_eV": -6.31, "lower_mark_eV": -7.5, "upper_mark_eV": -4.0}, "O 2p": {"electrons_per_atom": 4.9, "centre_eV": -3.3, "lower_mark_eV": -7.5, "upper_mark_eV": -0.8}}, "shares_within_0.3_eV_of_the_valence_band_top_percent": {"O 2p": 71, "Sb 5s": 19, "Sb 5p": 8, "the rest": 2}, "shares_within_0.3_eV_of_the_conduction_band_bottom_percent": {"Sb 5p": 69, "O 2p": 10, "P 3p": 2, "S 3p": 1, "Sb 5s": 1, "the rest": 17}, "shares_of_the_highest_filled_state_percent": {"O 2p": 71, "Sb 5s": 18, "Sb 5p": 9, "the rest": 2}, "shares_of_the_lowest_empty_state_percent": {"Sb 5p": 70, "O 2p": 8, "P 3p": 2, "S 3p": 2, "the rest": 17}}, "ground_state": {"method": "r²SCAN", "program": "our DFT code", "energy_above_hull_meV_per_atom": 0, "magnetic_order": "none"}, "notes_on_the_results": {"notes": ["The highest energy at which Rb 4p holds most of the states is −8.16 eV, with no empty range between that and the next filled states."]}, "run_times": {"this_property": ["Our DFT code, r²SCAN single point with density of states (36 atoms, 60 k-points, 385-point k-mesh for the density of states): 2.1 min on 16 vCPUs (AMD EPYC)."]}}